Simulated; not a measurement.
{"formula": "YPd7Sn2", "space_group": "I4/mmm", "property": "orbital make-up of the electronic states", "method": {"name": "r²SCAN, with Löwdin's projections of the states", "program": "our DFT code", "known_error": "In our tests on 61 crystals, our DFT code and VASP agreed within 0.05 eV on a centre and 1 point on a share nine times in ten, but another choice of orbitals often changes a share by 10 to 60% of itself, and typically moves a centre by 0.1 eV, or by 0.3 for an early metal's d and 0.7 for a metal's p."}, "notes": ["Our DFT code projects the states on free atoms' orbitals, made orthogonal by Löwdin's method, and our own script averages over energy, so counts and shares are approximate.", "A shell's centre is the mean energy of the middle 80% of its filled states, over all its element's atoms, and its marks are the means around their 10% and 90% points. Its count includes its share of the bonds, so a formally empty shell has one too.", "Energies are from the Fermi level, and states are counted down to −12 eV, or −17 for Y 4d, Sn 5s and Sn 5p. A shell may have gaps between its marks, so its centre is a mean and needn't be a level. Weight in a distant band can pull a mark far out, and the centre too.", "Densities of states are of both spins, and are converged to about 5%, except beside narrow peaks and in dips. Those at the Fermi level are averaged over about 0.1 eV, so beside a steep edge they take in its tail.", "The rest of the states lies in shells that aren't named, such as most elements' outer s, or in no orbital, as between the atoms. Most metals' empty p shells aren't projected on, so their neighbours' counts and shares take in part of that weight.", "The d shell of Y is wide enough to take in part of the neighbours' states, so its weight in the filled states and at the Fermi level can be too high.", "These states are calculated without spin–orbit coupling, which would split Sn 5p."], "values": {"filled_shells": {"Y 4d": {"electrons_per_atom": 2.0, "centre_eV": -2.95, "lower_mark_eV": -4.6, "upper_mark_eV": -0.7}, "Pd 4d": {"electrons_per_atom": 9.4, "centre_eV": -2.96, "lower_mark_eV": -4.5, "upper_mark_eV": -1.6}, "Sn 5s": {"electrons_per_atom": 1.4, "centre_eV": -7.92, "lower_mark_eV": -9.2, "upper_mark_eV": -1.8}, "Sn 5p": {"electrons_per_atom": 2.5, "centre_eV": -3.56, "lower_mark_eV": -5.2, "upper_mark_eV": -0.7}}, "states_at_the_fermi_level_per_eV_per_atom": 0.33, "mean_states_per_eV_per_atom_in_ranges_from_the_fermi_level": {"−1.5 to 0 eV": 0.51, "−0.3 to 0 eV": 0.32, "0 to 0.3 eV": 0.31, "0 to 1.5 eV": 0.29}, "shares_at_the_fermi_level_percent": {"Pd 4d": 33, "Sn 5p": 29, "Y 4d": 10, "Sn 5s": 6, "the rest": 22}, "states_at_the_fermi_level_per_eV_per_atom_of_its_element": {"Y 4d": 0.34, "Pd 4d": 0.16, "Sn 5s": 0.094, "Sn 5p": 0.47}}, "structure": {"cell": {"a": 4.096, "c": 21.932}, "sites": [["Y", "2a", 0, 0, 0], ["Pd", "2b", 0, 0, 0.5], ["Pd", "4d", 0, 0.5, 0.25], ["Pd", "8g", 0, 0.5, 0.0941], ["Sn", "4e", 0, 0, 0.3286]], "relaxed_in": "r²SCAN", "starting_structure": "a calculated one from the Alexandria database"}, "ground_state": {"method": "r²SCAN", "program": "our DFT code", "energy_above_hull_meV_per_atom": 68, "magnetic_order": "none"}, "notes_on_the_results": {"notes": ["Within 1.5 eV of the Fermi level the density of states, per eV and atom and averaged over about 0.1 eV, is highest (1.03) at the lower end of that range. Within 1.5 eV of the Fermi level it is lowest (0.24) at +0.45 eV."]}, "run_times": {"this_property": ["Our DFT code, r²SCAN single point with density of states (10 atoms, 9×9×9 k-mesh, 16×16×16 k-mesh for the density of states): 26 s on 16 vCPUs (AMD EPYC)."]}}